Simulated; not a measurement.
{"series": "B as an interstitial at the grain boundaries of RhAl (CsCl type)", "what_changes": "the boundary", "about": "These values are gathered from the members' own records, and the series may have further members that aren't given here. A pair of members is compared in the methods that have both. The methods disagree on it if two put it in opposite orders, each by more than any stated margin, and it's otherwise too close to tell if one is within that margin. Signs are counted likewise. A percentage is null where the mean size is within the margin. Agreement between methods doesn't show that they're right.", "quantities": [{"quantity": "segregation energy, in eV: the guest's lowest form at the boundary less its lowest in the bulk, so negative where it's bound", "methods_and_checks": ["r²SCAN relaxations, from a learned potential's search, with the other methods as single points on those structures, scaled to their own lattices. They're at 0 K, with one guest in a small periodic cell. A guest is kept to its named sort of site, in the bulk too, though it may prefer another. In our tests on 6 cases in conducting compounds, twice the area moved the lowest segregation energy by 0.03 eV on average (3% of the mean size, and at most 0.05 eV), and the change in the work of separation by 0.02 eV on average (2% of the mean size, and at most 0.03 eV). Harder searches on other potentials found a form over 0.05 eV lower, in the bulk or at the boundary, in 1 of 20 random cases, and on the faces in 1 of 20. The wider cells were of NiAl, RuAl and TiN, the searches were in those, ZrN and TaN, and neither had a silicide or an antisite. An added guest in a conducting compound has many forms. The perfect crystal's energy, from which a segregation energy counts, is corrected to a cell of 432 sites, by r²SCAN's change there, in every method. Too few measurements could be compared to pass or fail our segregation energies in conducting compounds. Against the only one, a loosely measured free energy in NiAl, r²SCAN bound the guest too strongly, by 438% of the measured size."], "members": [{"member": "Σ3 (112)[1-10] symmetric tilt boundary", "r²SCAN": -2.22, "PBEsol": -2.22, "RPBE": -1.99}, {"member": "Σ5 (310)[001] symmetric tilt boundary", "r²SCAN": -4.55, "PBEsol": -4.56, "RPBE": -4.0}, {"member": "Σ3 (111)[1-10] symmetric tilt boundary", "r²SCAN": -3.25, "PBEsol": -3.32, "RPBE": -2.89}], "agreement": {"margin": 0.05, "all methods": {"on_each_member's_sign": {"agree": 3, "disagree": 0}, "on_each_pair's_order": {"agree": 3, "disagree": 0}}, "PBEsol against r²SCAN": {"on_each_member's_sign": {"agree": 3, "disagree": 0}, "on_each_pair's_order": {"agree": 3, "disagree": 0}, "mean_difference": -0.0267, "mean_absolute_difference_as_percent_of_the_mean_size": 0.8, "mean_absolute_difference_in_changes_between_members_as_percent_of_their_mean_size": 3.0}, "RPBE against r²SCAN": {"on_each_member's_sign": {"agree": 3, "disagree": 0}, "on_each_pair's_order": {"agree": 3, "disagree": 0}, "mean_difference": 0.38, "mean_absolute_difference_as_percent_of_the_mean_size": 11.4, "mean_absolute_difference_in_changes_between_members_as_percent_of_their_mean_size": 13.7}}}, {"quantity": "change in the ideal work of separation, in eV for each guest, when the boundary is parted into two free faces, with the guest in its lowest form on or just under either face", "methods_and_checks": ["r²SCAN relaxations, from a learned potential's search, with the other methods as single points on those structures, scaled to their own lattices. They're at 0 K, with one guest in a small periodic cell. A guest is kept to its named sort of site, in the bulk too, though it may prefer another. In our tests on 6 cases in conducting compounds, twice the area moved the lowest segregation energy by 0.03 eV on average (3% of the mean size, and at most 0.05 eV), and the change in the work of separation by 0.02 eV on average (2% of the mean size, and at most 0.03 eV). Harder searches on other potentials found a form over 0.05 eV lower, in the bulk or at the boundary, in 1 of 20 random cases, and on the faces in 1 of 20. The wider cells were of NiAl, RuAl and TiN, the searches were in those, ZrN and TaN, and neither had a silicide or an antisite. An added guest in a conducting compound has many forms. Too few measurements could be compared to pass or fail our changes to cohesion in conducting compounds. r²SCAN had the right sign for 0 of 2 guests that mechanical tests find to strengthen NiAl's boundaries, or for 2 of 2 with the guest left where the cut finds it. No other compound was checked."], "members": [{"member": "Σ3 (112)[1-10] symmetric tilt boundary", "r²SCAN": -1.67, "PBEsol": -1.56, "RPBE": -1.32}, {"member": "Σ5 (310)[001] symmetric tilt boundary", "r²SCAN": -0.2, "PBEsol": -0.11, "RPBE": -0.07}, {"member": "Σ3 (111)[1-10] symmetric tilt boundary", "note": "So its faces are metastable, and the value of a guest that disturbs them is unsure by up to about 0.3 eV. ", "r²SCAN": -1.12, "PBEsol": -1.0, "RPBE": -0.92}], "agreement": {"margin": 0.05, "all methods": {"on_each_member's_sign": {"agree": 3, "disagree": 0}, "on_each_pair's_order": {"agree": 3, "disagree": 0}}, "PBEsol against r²SCAN": {"on_each_member's_sign": {"agree": 3, "disagree": 0}, "on_each_pair's_order": {"agree": 3, "disagree": 0}, "mean_difference": 0.107, "mean_absolute_difference_as_percent_of_the_mean_size": 10.7, "mean_absolute_difference_in_changes_between_members_as_percent_of_their_mean_size": 2.0}, "RPBE against r²SCAN": {"on_each_member's_sign": {"agree": 3, "disagree": 0}, "on_each_pair's_order": {"agree": 3, "disagree": 0}, "mean_difference": 0.227, "mean_absolute_difference_as_percent_of_the_mean_size": 22.7, "mean_absolute_difference_in_changes_between_members_as_percent_of_their_mean_size": 15.0}}}]}